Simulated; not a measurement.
{"formula": "CdZnTe2", "space_group": "Cm", "property": "point defect", "of": {"defect": "interstitial Cd"}, "method": {"name": "HSE06 supercell at one k-point, with the atoms held where r²SCAN+rVV10 left them after a search in PBEsol, and corrected for its size", "program": "VASP 6.6.1, with our DFT code for the band gap and the permittivities, and pydefect 0.10.1 for the correction"}, "notes": ["Charges from +2 to −2 were calculated, in a supercell of 48 atoms whose images lie 10.6 Å apart. There, at one mean-value k-point, away from Γ, VASP relaxed eleven defect structures with PBEsol, and then, with r²SCAN+rVV10, the best at each charge that the defect held. A relaxation stops, often at its first step in the second functional, once it is predicted to gain under 4 meV more in the first or 8 meV in the second, and that gain is counted. One that runs out of steps may have up to 50 meV left. The size correction (after Kumagai and Oba) uses a static permittivity of 10.0 to 10.6 by axis.", "Each charge's spin was chosen at a k-point that splits degenerate levels, and in PBEsol unless another came close there, so a higher one may be the true one. Only its likeliest places were calculated, so a lower one may have been missed. Only the nearest neighbours are listed, so longer bonds may be left out.", "The remaining notes are on the crystal's structure and ground state.", "The gap in r²SCAN+rVV10 is typically 20 to 30% too narrow, by our tests.", "With spin–orbit coupling a gap in r²SCAN+rVV10 is usually too narrow, so it needn't be nearer the real one than the gap without."], "values": {"host_band_gap_eV": 1.84, "stable_charges": [2, 1, 0], "transition_levels": [{"charges": "+2/+1", "above_valence_band_eV": 0.84, "below_conduction_band_eV": 1.0}, {"charges": "+1/0", "above_valence_band_eV": 1.11, "below_conduction_band_eV": 0.73}]}, "structure": {"cell": {"a": 16.469, "b": 4.433, "c": 7.714, "beta": 117.39}, "sites": [["Cd", "2a", 0, 0, 0], ["Cd", "2a", 0.2414, 0, 0.9093], ["Zn", "2a", 0.4921, 0, 0.4873], ["Zn", "2a", 0.7496, 0, 0.4172], ["Te", "2a", 0.0501, 0, 0.6985], ["Te", "2a", 0.3097, 0, 0.3185], ["Te", "2a", 0.5676, 0, 0.248], ["Te", "2a", 0.8088, 0, 0.7966]], "relaxed_in": "r²SCAN+rVV10", "starting_structure": "a calculated one from the Alexandria database"}, "ground_state": {"method": "r²SCAN+rVV10", "program": "our DFT code", "energy_above_hull_meV_per_atom": 19, "magnetic_order": "none"}, "notes_on_the_results": {"notes": ["VASP then ran HSE06 on three of the defect's structures and on the perfect cell, with the atoms held. Those are the states that were stable in r²SCAN or might become so, and the hybrid hasn't tested any other charge. The valence-band top is the perfect cell's highest level, moved by r²SCAN's step from its k-point to the true top, and the gap of 1.8 eV is HSE06's by our DFT code. These values leave out spin–orbit coupling, which narrows the ground state's gap by 0.25 eV.", "As the Fermi level rises through the gap, the defect's charge goes from +2 to +1, then 0. (+2/+1) lies 0.84 eV above the valence-band top and 1.00 eV below the conduction-band bottom. (+1/0) lies 1.11 eV above the valence-band top and 0.73 eV below the conduction-band bottom. No negative state was found to be stable in the gap.", "Counting from the valence-band top, the study from r²SCAN+rVV10's energies, in the same gap, has (+2/+1) at 0.72 eV; (+1/0) at 1.00 eV.", "At a charge of +2, it has 2 Zn at 2.93 Å, 6 Te at 2.99 to 3.20 Å and 2 Cd at 3.01 to 3.72 Å. At a charge of +1, with one unpaired electron and 43% of the atoms' spin on one Cd, it has 2 Zn at 2.95 to 3.59 Å, 4 Cd at 2.99 to 3.46 Å and 6 Te at 3.02 to 3.55 Å. At a charge of 0, it has 1 Zn at 2.84 Å, 4 Cd at 2.94 to 3.38 Å and 3 Te at 3.13 Å.", "The remaining notes are on the crystal's structure and ground state.", "Another structure of this formula, one from the Materials Project in space group I-42d, lies 15 meV per atom below the crystal."], "on_the_method": {"known_error": "This sort of defect wasn't checked systematically, but donors' levels deeper than 0.1 eV were 0.3 eV from measured ones on average, and anion vacancies' 0.5 eV."}}, "run_times": {"this_property": ["Our DFT code, r²SCAN single point, 2 runs (8 atoms): 11 s (45 k-points) and 26 s (160 k-points) on 4 vCPUs (AMD EPYC).", "Our DFT code, r²SCAN single point with band energies, 2 runs (8 atoms, 45 k-points): 12 s (bands at 5 k-points) and 32 s (bands at 92 k-points) on 4 vCPUs (AMD EPYC).", "Our DFT code, HSE06 single point (8 atoms, 72 k-points): 2.5 min on 16 vCPUs (AMD EPYC).", "Our DFT code, r²SCAN single point with band energies (8 atoms, 80 k-points, bands at 4 k-points): 19 s on 4 vCPUs (AMD EPYC).", "Our DFT code, r²SCAN DFPT Γ-point phonons, permittivity and Born charges with their ground state (8 atoms, 96 k-points, 450-point k-mesh for the density and further k-points of its own for the field's response): 2.1 min on 16 vCPUs (AMD EPYC).", "pydefect, finite-size charge corrections, 15 runs: 2 to 3 s each on 4 vCPUs (AMD EPYC), summing to 37 s.", "Its runs, timed or not, include those on the perfect crystal, and the semilocal search for the defect's structures."]}}